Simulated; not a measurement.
{"formula": "CaRh3Ge2", "space_group": "P6/mmm", "property": "Bader charges", "method": {"name": "r²SCAN, with Bader's analysis of the density", "program": "our DFT code", "known_error": "In our tests on over 100 crystals, our DFT code's and VASP's mean charges of an element differed by 0.01 e in the median, and by about 0.3 e at most, in perchlorates, where our DFT code's match a calculation with all the electrons."}, "notes": ["A Bader charge is not an oxidation state: in a salt it's usually smaller, and in an alloy it also counts how the atoms share the space.", "Our own script averages the atoms' charges, and gives any maximum of the density on a bond between two like atoms of a non-metal or metalloid to those atoms.", "Electrons between the atoms, as in an electride, count as an atom's unless the density has a maximum there."], "structure": {"cell": {"a": 5.635, "c": 3.715}, "sites": [["Ca", "1a", 0, 0, 0], ["Rh", "3g", 0.5, 0, 0.5], ["Ge", "2c", "1/3", "2/3", 0]], "relaxed_in": "r²SCAN", "starting_structure": "a calculated one from the Open Quantum Materials Database"}, "values": {"mean_charges_e": {"Ca": 1.46, "Rh": -0.62, "Ge": 0.2}, "mean_basin_volumes_Å3": {"Ca": 13.8, "Rh": 19.7, "Ge": 14.7}}, "ground_state": {"method": "r²SCAN", "program": "our DFT code", "energy_above_hull_meV_per_atom": 11, "magnetic_order": "none"}, "notes_on_the_results": {"notes": ["The remaining notes are on the crystal's structure and ground state.", "The crystal lies 11 meV per atom above another structure of this formula, one from our own calculations in space group Imma."]}, "run_times": {"this_property": ["Our DFT code, r²SCAN single point with Bader charges (6 atoms, 1,053 k-points): 14 s on 4 vCPUs (AMD EPYC)."]}}